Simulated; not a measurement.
{"formula": "Nd3FeGaSe7", "space_group": "P6_3", "property": "refractive index and optical absorption", "method": {"name": "r²SCAN by independent particles, moved to HSE06's gap, without excitons, local fields, phonons or spin–orbit coupling", "program": "our DFT code", "known_error": "We have no test on magnets or with 4f electrons held in the core, and in our tests on 54 other crystals with direct gaps over 1.2 eV, it missed the refractive index measured below the gap by 3% on average."}, "notes": ["HSE06 can open a false gap in a magnetic chalcogenide, pnictide or intermetallic compound of V, Cr, Fe, Co or Ni that is really a metal, or make a real gap far too wide: in one of our tests three times the measured one.", "The onsets share the error of HSE06's gap. In our tests on 44 magnetic insulators of 3d metals, HSE06 missed the measured gap, mostly an edge of absorption, by 0.7 eV on average, and was usually too wide.", "The remaining notes are on the crystal's structure and ground state.", "Nd is calculated as trivalent, with its 4f electrons held in the core, so their moment and levels are left out. Its PAW file is pslibrary's, regenerated with an added f projector that was set by agreement with VASP.", "r²SCAN can choose the wrong magnetic order, or give one to a crystal that really has none."], "caution": "Some of these results are doubtful; see the notes after them.", "values": {"refractive_index_at_long_wavelengths": 2.59, "electronic_permittivity": 6.72, "refractive_index_at_589_nm": 2.75, "refractive_index_at_589_nm_by_polarisation": {"across c": 2.73, "along c": 2.78}, "birefringence_at_long_wavelengths": 0.035, "birefringence_at_589_nm": 0.059, "abbe_number": null, "onset_of_direct_absorption_at_1_per_μm_eV": 2.6, "onset_above_band_gap_eV": 0.25, "onset_of_direct_absorption_at_10_per_μm_eV": 3.22, "direct_absorption_at_589_nm_per_μm": 0, "efficiency_of_an_ideal_solar_cell_0.5_μm_thick_by_direct_absorption_percent": 7.4}, "structure": {"cell": {"a": 10.313, "c": 6.507}, "sites": [["Nd", "6c", 0.158, 0.3762, 0], ["Fe", "2a", 0, 0, 0.319], ["Ga", "2b", "1/3", "2/3", 0.4186], ["Se", "2b", "1/3", "2/3", 0.7847], ["Se", "6c", 0.088, 0.5654, 0.2718], ["Se", "6c", 0.1019, 0.2365, 0.5787]], "relaxed_in": "r²SCAN", "starting_structure": "a measured one from the Crystallography Open Database"}, "ground_state": {"method": "r²SCAN", "program": "our DFT code", "energy_above_hull_meV_per_atom": 4, "magnetic_order_without_4f_moments": "antiferromagnetic", "kind_of_order_is_decided_in_this_method": false}, "notes_on_the_results": {"notes": ["Every transition is moved up by 1.60 eV, which makes the least direct gap 2.49 eV, as in HSE06. The band gap in HSE06 is 2.35 eV, and without phonons nothing is absorbed between the two.", "The transition across r²SCAN's least direct gap, at M, is forbidden or nearly so: its Kane energy 2|p|²/m is under 0.01 eV. The first transition at that point whose mean Kane energy is 1 eV or more lies 2.27 eV higher.", "Some polarisation reaches 1 per μm at 2.54 eV, but from 2.66 to 2.82 eV none does, and only at 2.93 eV do they all. By axis, it is first reached at 2.55 eV across c and 2.63 eV along c. In between, the strongest absorption falls back to 0.27 per μm, at 2.69 eV.", "Up to 9 eV, the mean ε₂, smoothed by 0.1 eV, has peaks of 1.7 at 3.3 eV and 11 at 5.8 eV.", "The mean index rises by 0.1614 from 656 to 486 nm, for an Abbe number of 10.8, which doesn't count, since the crystal absorbs at or near those wavelengths.", "Sunlight (AM1.5G) offers 8.2 mA/cm² above the band gap of 2.35 eV, of which a film 500 nm thick on a mirror, with no reflection at its front, absorbs 4.0 by direct transitions. With only the radiative loss of a perfect absorber with that gap, a film's efficiency would be 7.4%. That is as uncertain as the absorption near the edge.", "The shift exceeds the gap that it corrects, so the strength of the absorption near the edge is uncertain. Where that absorption is strong, the index is uncertain too, even at long wavelengths. In a magnet one shift for all transitions is crude, and those within an ion's own shell, which colour many such crystals, are missing. Its magnetic order, with its orbitals, has less symmetry than the given structure, and so adds to any difference between polarisations. Domains, or warmth, would average that part out. The 4f electrons of Nd are held in the core, so every transition from or to them is missing, and the real crystal can absorb light below these onsets.", "The order of its spins splits polarisations that the given structure makes alike, so the spread of the onsets is unsure, and the birefringence may owe something to that order.", "A weaker band lies below the main absorption, and the onset at 1 per μm may be either's.", "The remaining notes are on the crystal's structure and ground state.", "The magnetic order is undecided, since the states that were compared may fill their orbitals differently.", "A distortion to a lower symmetry strains the crystal by up to 0.5% and shifts atoms by up to 0.04 Å, which is averaged out in the structure that is given.", "Without a U, the gap in r²SCAN of a compound with moments on an open d shell can be several times too narrow."]}, "run_times": {"this_property": ["Our DFT code, HSE06 single point with band energies (24 atoms, 12 k-points, bands at 5 k-points, spin-polarised): 15 min on 32 vCPUs (AMD EPYC).", "Our DFT code, r²SCAN single point with independent-particle optics (24 atoms, 72 k-points, 36-point k-mesh for the optics, 323 bands, k·p interpolation between the k-points, spin-polarised): 7.5 min on 16 vCPUs (AMD EPYC).", "Our DFT code, r²SCAN single point with independent-particle optics (24 atoms, 72 k-points, 1 k-point for the optics, 76 empty bands, spin-polarised): 5.6 min on 16 vCPUs (AMD EPYC).", "Together these used 12 vCPU-hours."]}}